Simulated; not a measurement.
{"formula": "NbFe6Ge6", "space_group": "P6/mmm", "property": "shifts of the vibrations at Γ with pressure", "method": {"name": "harmonic modes at Γ, from force constants by displacements in r²SCAN, in cells with 2% less and more volume, with the shape and atoms relaxed, in the same magnetic order", "program": "The DFT code, with our own scripts for the modes and their slopes", "known_error": "In our only test on a metal, Sb, the slope was nearly twice the measured one, while in 14 insulators without moments, half of 62 measured slopes, all under 10 cm⁻¹ per GPa, were met within 0.4."}, "notes": ["A Grüneisen parameter is −d ln ν/d ln V, and a slope is that times the frequency over the bulk modulus, both at zero pressure and 0 K.", "In our tests, two codes' Grüneisen parameters differed by up to 0.15 for lines above 170 cm⁻¹, and mostly by up to 0.4 for those from 90 to 150, and none under 90 was compared. For a line near 90 cm⁻¹ that pressure softens fast, they were −5.9 and −4.4.", "In our tests on 20 non-magnetic metals in r²SCAN, 1.5 times the k-points along each axis changed the highest line's Grüneisen parameter by 3% or less in 18, and by 10 and 14% in the other two.", "The k-points can move a metal's low modes far: in our tests a denser mesh raised one by half in one metal, and made a large imaginary one real in another.", "The remaining notes are on the crystal's structure and ground state.", "r²SCAN puts the magnetic metals Cr, Fe and Co too low in energy beside many of their compounds, so one that has been made can seem unstable, most of all where that element is among its competing phases.", "r²SCAN can give a metal moments that are too large, or that the real one lacks, and can choose the wrong order."], "caution": "Some of these results are doubtful; see the notes after them.", "structure": {"cell": {"a": 5.017, "c": 8.115}, "sites": [["Nb", "1a", 0, 0, 0], ["Fe", "6i", 0.5, 0, 0.2497], ["Ge", "2c", "1/3", "2/3", 0], ["Ge", "2d", "1/3", "2/3", 0.5], ["Ge", "2e", 0, 0, 0.333]], "relaxed_in": "r²SCAN", "starting_structure": "a calculated one from the Materials Project"}, "values": {"highest_mode_slope_cm-1_per_GPa": 5.0, "highest_mode_gruneisen_parameter": 2.18, "least_gruneisen_parameter_of_modes_from_50_cm-1": 0.89, "modes": [{"frequency_cm-1": 103, "symmetry": "E1u", "allowed_in": "infrared", "gruneisen_parameter": 1.9, "slope_cm-1_per_GPa": 1.3, "kinetic_energy_and_motion": "Ge 61%, Nb 38%"}, {"frequency_cm-1": 117, "symmetry": "E1g", "allowed_in": "Raman", "gruneisen_parameter": 1.4, "slope_cm-1_per_GPa": 1.1, "kinetic_energy_and_motion": "Fe 60%, Ge 40%"}, {"frequency_cm-1": 125, "symmetry": "A2u", "allowed_in": "infrared", "gruneisen_parameter": 1.7, "slope_cm-1_per_GPa": 1.4, "kinetic_energy_and_motion": "Ge 54%, Nb 32%"}, {"frequency_cm-1": 136, "symmetry": "E1u", "allowed_in": "infrared", "gruneisen_parameter": 1.9, "slope_cm-1_per_GPa": 1.8, "kinetic_energy_and_motion": "Ge 69%, Fe 17%"}, {"frequency_cm-1": 140, "symmetry": "E2g", "allowed_in": "Raman", "gruneisen_parameter": 1.3, "slope_cm-1_per_GPa": 1.3, "kinetic_energy_and_motion": "Ge 83%, Fe 17%"}, {"frequency_cm-1": 148, "symmetry": "E1u", "allowed_in": "infrared", "gruneisen_parameter": 2.6, "slope_cm-1_per_GPa": 2.6, "kinetic_energy_and_motion": "Ge 53%, Nb 36%"}, {"frequency_cm-1": 174, "symmetry": "E2g", "allowed_in": "Raman", "gruneisen_parameter": 1.8, "slope_cm-1_per_GPa": 2.1, "kinetic_energy_and_motion": "Ge 99%"}, {"frequency_cm-1": 181, "symmetry": "E1g", "allowed_in": "Raman", "gruneisen_parameter": 1.71, "slope_cm-1_per_GPa": 2.1, "kinetic_energy_and_motion": "Fe 54%, Ge 46%; stretches Fe–Ge"}, {"frequency_cm-1": 189, "symmetry": "A1g", "allowed_in": "Raman", "gruneisen_parameter": 2.97, "slope_cm-1_per_GPa": 3.8, "kinetic_energy_and_motion": "Ge 95%"}, {"frequency_cm-1": 190, "symmetry": "E1u", "allowed_in": "infrared", "gruneisen_parameter": 1.81, "slope_cm-1_per_GPa": 2.3, "kinetic_energy_and_motion": "Ge 50%, Fe 49%; stretches Fe–Ge"}, {"frequency_cm-1": 192, "symmetry": "A2u", "allowed_in": "infrared", "gruneisen_parameter": 1.69, "slope_cm-1_per_GPa": 2.2, "kinetic_energy_and_motion": "Nb 50%, Ge 50%"}, {"frequency_cm-1": 200, "symmetry": "B2g", "allowed_in": "neither Raman nor infrared", "gruneisen_parameter": 0.93, "slope_cm-1_per_GPa": 1.2, "kinetic_energy_and_motion": "Fe 100%"}, {"frequency_cm-1": 203, "symmetry": "B1g", "allowed_in": "neither Raman nor infrared", "gruneisen_parameter": 1.4, "slope_cm-1_per_GPa": 1.9, "kinetic_energy_and_motion": "Ge 75%, Fe 25%"}, {"frequency_cm-1": 207, "symmetry": "B1u", "allowed_in": "neither Raman nor infrared", "gruneisen_parameter": 0.89, "slope_cm-1_per_GPa": 1.2, "kinetic_energy_and_motion": "Fe 100%"}, {"frequency_cm-1": 224, "symmetry": "A2u", "allowed_in": "infrared", "gruneisen_parameter": 1.98, "slope_cm-1_per_GPa": 3.0, "kinetic_energy_and_motion": "Ge 93%; stretches Fe–Ge"}, {"frequency_cm-1": 228, "symmetry": "B1g", "allowed_in": "neither Raman nor infrared", "gruneisen_parameter": 1.92, "slope_cm-1_per_GPa": 3.0, "kinetic_energy_and_motion": "Ge 99%; stretches Fe–Ge"}, {"frequency_cm-1": 234, "symmetry": "E2u", "allowed_in": "neither Raman nor infrared", "gruneisen_parameter": 1.59, "slope_cm-1_per_GPa": 2.5, "kinetic_energy_and_motion": "Fe 100%; stretches Fe–Ge"}, {"frequency_cm-1": 241, "symmetry": "A1g", "allowed_in": "Raman", "gruneisen_parameter": 1.89, "slope_cm-1_per_GPa": 3.1, "kinetic_energy_and_motion": "Fe 95%; stretches Fe–Ge"}, {"frequency_cm-1": 263, "symmetry": "E1g", "allowed_in": "Raman", "gruneisen_parameter": 1.74, "slope_cm-1_per_GPa": 3.1, "kinetic_energy_and_motion": "Fe 86%; stretches Fe–Ge"}, {"frequency_cm-1": 272, "symmetry": "E1u", "allowed_in": "infrared", "gruneisen_parameter": 1.87, "slope_cm-1_per_GPa": 3.4, "kinetic_energy_and_motion": "Fe 83%, Ge 16%; stretches Fe–Ge"}, {"frequency_cm-1": 283, "symmetry": "E2g", "allowed_in": "Raman", "gruneisen_parameter": 1.61, "slope_cm-1_per_GPa": 3.1, "kinetic_energy_and_motion": "Fe 82%, Ge 18%; stretches Fe–Ge"}, {"frequency_cm-1": 306, "symmetry": "B2u", "allowed_in": "neither Raman nor infrared", "gruneisen_parameter": 2.3, "slope_cm-1_per_GPa": 4.8, "kinetic_energy_and_motion": "Fe 100%"}, {"frequency_cm-1": 322, "symmetry": "A2u", "allowed_in": "infrared", "gruneisen_parameter": 1.76, "slope_cm-1_per_GPa": 3.8, "kinetic_energy_and_motion": "Ge 53%, Fe 47%; stretches Fe–Ge"}, {"frequency_cm-1": 337, "symmetry": "B1g", "allowed_in": "neither Raman nor infrared", "gruneisen_parameter": 2.18, "slope_cm-1_per_GPa": 5.0, "kinetic_energy_and_motion": "Fe 74%, Ge 26%; stretches Fe–Ge"}], "bulk_modulus_GPa": 148, "percent_change_of_axes_for_1_percent_of_volume": {"a": 0.33, "c": 0.33}}, "ground_state": {"method": "r²SCAN", "program": "dft", "energy_above_hull_meV_per_atom": 11, "magnetic_order": "antiferromagnetic"}, "notes_on_the_results": {"notes": ["If it's really a metal, free electrons largely hide the infrared lines.", "A separate calculation of its harmonic spectrum, by frozen waves, found no imaginary mode at its own wavevectors."]}, "run_times": {"this_property": ["r²SCAN relaxation in a fixed cell, 5 runs (13 atoms, 600 k-points, spin-polarised): from 29 s (1 step) to 49 s (4 steps) on 16 vCPUs (AMD EPYC), summing to 3.3 min.", "r²SCAN finite-difference Γ-point phonons with their ground state, 3 runs (13 atoms, 600 k-points, spin-polarised): 17 to 28 min each on 16 vCPUs (AMD EPYC), summing to 64 min.", "Together these used 18 vCPU-hours."]}}